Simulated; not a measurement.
{"formula": "CeY2N3", "space_group": "P-3m1", "property": "magnetic ground state among collinear orders", "method": {"name": "r²SCAN", "program": "dft", "known_error": "On compounds of Ce, Yb and the actinides in our tests, it told rightly whether a magnet has a net moment or is an antiferromagnet in 29 of 41, and gave moments to 30 of 43 that have no magnetic order. Its competing phases and elements may have used any of our builds. Put on one zero, their energies agreed within 0.13 meV per atom in nine of ten, but about one magnetic run in fifty ended in another state."}, "notes": ["The moments are spins alone, and a site's is that within a sphere whose radius is about 0.4 of its atom's shortest bond.", "The polarisation is averaged over about 0.1 eV.", "r²SCAN leaves the 4f electron of trivalent Ce at the Fermi level, which can make an insulator a metal. A partly filled 4f shell has several states in r²SCAN, and a calculation can end in one that is up to 0.1 eV per atom above the lowest.", "r²SCAN can give a metal moments that are too large, or that the real one lacks, and can choose the wrong order.", "The moment on Ce is the spin alone, without the orbital moment, which opposes the spin and is usually larger."], "caution": "Some of these results are doubtful; see the notes after them.", "values": {"magnetic_order": "ferromagnetic", "kind_of_order_is_decided_in_this_method": false, "net_moment_μB_per_formula_unit": 0.64, "magnetisation_T": 0.082, "site_moments_μB": {"Ce": 0.54}, "spin_polarisation_at_fermi_level_percent": 56, "list_of_orders": [{"order": "parallel spins", "energy_meV_per_magnetic_atom": 0}, {"order": "spins opposed in none of the Ce–Ce pairs at 3.50 Å, none at 6.06 Å and all at 8.60 Å", "energy_meV_per_magnetic_atom": 0.6}, {"order": "spins opposed in 1/3 of the Ce–Ce pairs at 3.50 Å, 2/3 at 6.06 Å and none at 8.60 Å", "energy_meV_per_magnetic_atom": 13.9}, {"order": "spins opposed in 2/3 of the Ce–Ce pairs at 3.50 Å, 2/3 at 6.06 Å and none at 8.60 Å", "energy_meV_per_magnetic_atom": 21}]}, "structure": {"cell": {"a": 3.5, "c": 8.603}, "sites": [["Ce", "1a", 0, 0, 0], ["Y", "2d", "1/3", "2/3", 0.3385], ["N", "1b", 0, 0, 0.5], ["N", "2d", "1/3", "2/3", 0.8292]], "relaxed_in": "r²SCAN", "starting_structure": "a calculated one from the Alexandria database"}, "ground_state": {"method": "r²SCAN", "program": "dft", "energy_above_hull_meV_per_atom": 12}, "notes_on_the_results": {"notes": ["By their coarse meshes of k-points, the list's energies can be several meV off.", "The magnetic order is undecided, since the lowest states are too close to rank with confidence. One of them has opposed spins and no net moment, and the values are for another.", "This is the lowest state found from seven collinear starts. The list's distances and energies, per Ce, are from rougher runs with fewer k-points, on the structure relaxed from parallel spins. With the full k-points, and relaxed only where that promised a gain, the best other state lies within 0.1 meV per Ce of it. The list leaves out further states, from +21 up."]}}